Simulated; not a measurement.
{"formula": "C5H9N3O2", "space_group": "P2_1/c", "property": "refractive index and optical absorption", "method": {"name": "r²SCAN+rVV10 by independent particles, moved to HSE06's gap, without excitons, local fields, phonons or spin–orbit coupling", "program": "dft", "known_error": "In our tests on three crystals of molecules or rare-gas atoms the refractive index was 6 to 9% too high, partly because their relaxed cells are denser than the measured ones."}, "notes": ["Local fields, which are strong in a molecule or a molecular ion, would lower the index most along its bonds, and can halve the birefringence, though they hardly changed a carbonate's.", "The onsets rest on HSE06's gap, which is too narrow in such crystals, and leave out excitons, which lower a real edge and so take back much of that error, or reverse it. In our two tests, that gap lay 0.3 and 0.4 eV above the measured edge of absorption.", "The remaining notes are on the crystal's structure and ground state.", "In a crystal of molecules, the gap in r²SCAN+rVV10 was typically 35 to 45% narrower than by G₀W₀ in our tests."], "caution": "The crystal's structure or ground state is in some doubt; see the notes after the results.", "structure": {"cell": {"a": 7.269, "b": 7.69, "c": 11.648, "beta": 93.97}, "sites": [["C", "4e", 0.156, 0.0903, 0.4326], ["C", "4e", 0.2198, 0.7055, 0.8564], ["C", "4e", 0.2221, 0.1394, 0.0419], ["C", "4e", 0.3329, 0.5903, 0.0489], ["C", "4e", 0.3264, 0.0834, 0.7258], ["H", "4e", 0.0762, 0.7236, 0.8261], ["H", "4e", 0.128, 0.0846, 0.9746], ["H", "4e", 0.2745, 0.6757, 0.3962], ["H", "4e", 0.191, 0.0515, 0.7553], ["H", "4e", 0.1858, 0.0903, 0.1252], ["H", "4e", 0.2985, 0.673, 0.7828], ["H", "4e", 0.3639, 0.1038, 0.0263], ["H", "4e", 0.3666, 0.2137, 0.7535], ["H", "4e", 0.43, 0.5072, 0.2617], ["O", "4e", 0.0647, 0.1473, 0.349], ["O", "4e", 0.411, 0.7207, 0.0873], ["N", "4e", 0.1976, 0.1734, 0.536], ["N", "4e", 0.2359, 0.572, 0.9434], ["N", "4e", 0.3254, 0.0693, 0.6017]], "relaxed_in": "r²SCAN+rVV10", "starting_structure": "a measured one from the Crystallography Open Database"}, "values": {"refractive_index_at_long_wavelengths": 1.62, "electronic_permittivity": 2.61, "refractive_index_at_589_nm": 1.64, "refractive_index_at_589_nm_by_polarisation": {"at 26° from a": 1.51, "along b": 1.68, "at 30° from c": 1.71}, "birefringence_at_long_wavelengths": 0.192, "birefringence_at_589_nm": 0.204, "abbe_number": 47, "onset_of_direct_absorption_at_1_per_μm_eV": 5.69, "onset_above_band_gap_eV": 0.04, "onset_of_direct_absorption_at_10_per_μm_eV": 5.75, "direct_absorption_at_589_nm_per_μm": 0, "efficiency_of_an_ideal_solar_cell_0.5_μm_thick_by_direct_absorption_percent": 0.0}, "ground_state": {"method": "r²SCAN+rVV10", "program": "dft", "energy_above_hull_meV_per_atom": 194, "magnetic_order": "none"}, "notes_on_the_results": {"notes": ["Every transition is moved up by 1.06 eV, which makes the least direct gap 5.69 eV, as in HSE06. The band gap in HSE06 is 5.65 eV, and without phonons nothing is absorbed between the two.", "The transition across r²SCAN+rVV10's least direct gap, at Γ, is weak: its Kane energy 2|p|²/m is 0.43 eV, as a mean over polarisations. Several states lie at each end, and the Kane energy is summed over those at one end. The first transition at that point whose mean Kane energy is 1 eV or more lies 1.38 eV higher. But absorption is strong just above that gap, so the transition across the least direct gap doesn't describe the edge.", "Some polarisation reaches 1 per μm at 5.69 eV, and at 5.83 eV all of them do, a spread of 0.14 eV. The first polarisation lies along b and the last along a, 90° apart.", "Up to 13 eV, the mean ε₂, smoothed by 0.1 eV, has peaks of 1.5 at 6.3 eV, 3.6 at 7.3 eV, 1.0 at 8.4 eV and 1.5 at 9.6 eV.", "The remaining notes are on the crystal's structure and ground state.", "Its volume ends 9% smaller than in the measured structure from which it began. The calculation leaves out thermal and zero-point expansion.", "Learned potentials relaxed some other structures of this formula and put them higher, and DFT didn't calculate them, so one may still be lower."]}, "run_times": {"this_property": ["HSE06 single point with band energies (76 atoms, 12 k-points, bands at 7 k-points): 41 s on 32 vCPUs (Intel Xeon).", "r²SCAN+rVV10 single point with independent-particle optics (76 atoms, 30 k-points, 280 bands, k·p interpolation between the k-points): 34 s on 16 vCPUs (AMD EPYC).", "r²SCAN+rVV10 single point with independent-particle optics (76 atoms, 30 k-points, 1 k-point for the optics, 117 empty bands): 21 s on 16 vCPUs (AMD EPYC).", "Together these used 37 vCPU-minutes."]}}